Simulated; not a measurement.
{"formula": "Na2BaOsO5", "space_group": "Immm", "property": "electric field gradients and quadrupole couplings", "method": {"name": "r²SCAN", "program": "dft", "known_error": "These runs use the DFT code's usual PAW data, as the ground state did."}, "notes": ["The gradients are for atoms at rest. Vzz is the tensor's principal value of largest size. A coupling is the size of eQVzz/h, for the isotope's tabulated quadrupole moment Q (Stone, IAEA, INDC(NDS)-0833, 2021). A site's number counts its element's sites in the structure's order.", "Spin–orbit coupling is left out, which can move the gradients at and beside Os. In our tests it moved some heavy elements' by next to nothing, and Bi's in Bi₂Se₃ by over half.", "We haven't compared a gradient at Os with measurement, so the known error doesn't cover it.", "The gradients are those of the magnetic state, whose order, uneven filling of the orbitals or slight distortion can give a site a gradient or an asymmetry that the structure's symmetry forbids. Where it makes a site's atoms differ, the largest is given. An NQR line leaves out the hyperfine field of that order, which would split it.", "The gradient at Os depends on how its open d shell is filled, which spin–orbit coupling, left out here, can change. In our tests on four salts of Fe with nearly degenerate d orbitals, the splittings were mostly 1.6 to 3 times too large.", "The remaining notes are on the crystal's structure and ground state.", "The magnetic orders were compared without spin–orbit coupling, which is strong on Os, and can change which is lowest.", "r²SCAN can choose the wrong magnetic order, or give one to a crystal that really has none."], "caution": "Some of these results are doubtful; see the notes after them.", "values": {"sites": {"Na": {"Vzz_1e21_V_per_m2": 0.95, "asymmetry": 0.66, "isotope": "23Na", "quadrupole_coupling_size_MHz": 2.39, "highest_NQR_line_MHz": 1.28}, "Ba": {"Vzz_1e21_V_per_m2": 13.5, "asymmetry": 0.08, "isotope": "137Ba", "quadrupole_coupling_size_MHz": 76.9, "highest_NQR_line_MHz": 38.5}, "Os": {"Vzz_1e21_V_per_m2": 4.73, "asymmetry": 0.06, "Vzz_axis": "along a (towards a neighbouring O)", "isotope": "189Os", "quadrupole_coupling_size_MHz": 98.4, "highest_NQR_line_MHz": 49.2}, "O1": {"Vzz_1e21_V_per_m2": 11.4, "asymmetry": 0.1, "isotope": "17O", "quadrupole_coupling_size_MHz": 7.07, "highest_NQR_line_MHz": 2.12}, "O2": {"Vzz_1e21_V_per_m2": -4.04, "asymmetry": 0.82, "isotope": "17O", "quadrupole_coupling_size_MHz": 2.5, "highest_NQR_line_MHz": 0.682}}}, "structure": {"cell": {"a": 3.883, "b": 5.784, "c": 11.046}, "sites": [["Na", "4i", 0, 0, 0.2805], ["Ba", "2b", 0, 0.5, 0.5], ["Os", "2d", 0.5, 0, 0.5], ["O", "2c", 0.5, 0.5, 0], ["O", "8l", 0, 0.267, 0.1217]], "relaxed_in": "r²SCAN", "starting_structure": "a calculated one from the Alexandria database"}, "ground_state": {"method": "r²SCAN", "program": "dft", "energy_above_hull_meV_per_atom": 57, "magnetic_order": "antiferromagnetic"}, "notes_on_the_results": {"notes": ["By Löwdin's projections in the DFT code, Os's d orbitals hold 5.65 electrons, and dxy + dx²−y² − (dxz + dyz)/2 − dz² is −0.31, with z along the axis of Vzz. These counts move charge from anions to cations, so they compare only between sites with like neighbours, and to about 0.03 electron. A positive imbalance makes Vzz more positive, but uneven p orbitals, which aren't counted, often outweigh it.", "Where the asymmetry is near 1, Vzz's sign and axis say little.", "The remaining notes are on the crystal's structure and ground state.", "Without a U, the gap in r²SCAN of a compound with moments on an open d shell can be several times too narrow."]}, "run_times": {"this_property": ["r²SCAN single point with electric field gradients (18 atoms, 180 k-points, spin-polarised): 1.8 min on 4 vCPUs (Intel Xeon).", "r²SCAN single point (18 atoms, 180 k-points, spin-polarised): 17 s on 16 vCPUs (Intel Xeon).", "Together these used 12 vCPU-minutes."]}}